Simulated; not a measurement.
{"formula": "KVO2(SeO4)·H2O", "space_group": "P2_1/c", "property": "band gap under pressure", "method": {"name": "r²SCAN, from cells of slightly less and more volume with the shape and atoms relaxed, at 0 K", "program": "dft", "known_error": "In our tests of r²SCAN on nine mostly stiff crystals without moments, the gap's dE/d ln V was on average 1.0 eV from the measured one and its dE/dP 7 meV per GPa, though a soft crystal's error per GPa can be many times that."}, "notes": ["The remaining notes are on the crystal's structure and ground state.", "In a chromate or an alkali metal's vanadate, the gap in r²SCAN can be too wide, as four were by 15 to 23% in our tests."], "caution": "Some of these results are doubtful; see the notes after them.", "values": {"gap_slope_with_pressure_meV_per_GPa": 4.8, "gap_slope_with_log_volume_eV": -0.18, "least_direct_gap_slope_with_log_volume_eV": -0.37, "hydrostatic_bulk_modulus_GPa": 37.4}, "structure": {"cell": {"a": 7.375, "b": 10.554, "c": 10.266, "beta": 131.83}, "sites": [["K", "4e", 0.1652, 0.0718, 0.2425], ["V", "4e", 0.4205, 0.0889, 0.7526], ["H", "4e", 0.0582, 0.618, 0.0279], ["H", "4e", 0.0501, 0.6657, 0.8791], ["Se", "4e", 0.3999, 0.6978, 0.3616], ["O", "4e", 0.0462, 0.1571, 0.587], ["O", "4e", 0.1885, 0.7024, 0.8002], ["O", "4e", 0.2587, 0.5588, 0.268], ["O", "4e", 0.3017, 0.5485, 0.582], ["O", "4e", 0.3705, 0.0374, 0.5825], ["O", "4e", 0.3807, 0.1866, 0.9259], ["O", "4e", 0.4816, 0.2319, 0.2273]], "relaxed_in": "r²SCAN", "starting_structure": "a calculated one from the Materials Project"}, "ground_state": {"method": "r²SCAN", "program": "dft", "energy_above_hull_meV_per_atom": 8, "band_gap_eV": 3.14, "magnetic_order": "none"}, "notes_on_the_results": {"notes": ["With 2% less and more volume (steps of 0.02 in ln V), and the shape and atoms relaxed, the pressure changes by +0.79 and −0.71 GPa, which is a bulk modulus of 37.4 GPa. Each 1% of volume changes a by 0.30%, b by 0.37% and c by 0.18%, and the angles too.", "The r²SCAN gap changes by +4 meV when squeezed and by −3 meV when stretched, so dE/d ln V is −0.18 eV and dE/dP is 4.8 meV per GPa.", "The least direct gap changes by +8 meV when squeezed and by −7 meV when stretched, so its dE/d ln V is −0.37 eV and its dE/dP is 10.0 meV per GPa.", "A slope of under 1 eV in the volume is within the method's error, so even its sign is unsure."]}, "run_times": {"this_property": ["r²SCAN relaxation in a fixed cell, 7 runs (48 atoms, 72 k-points): from 30 s (4 steps) to 2.2 min (7 steps) on 16 vCPUs, summing to 10 min.", "r²SCAN single point with band energies, 3 runs (48 atoms, bands at 41 k-points): from 37 s (3×3×3 k-mesh) to 48 s (16 k-points) on 16 vCPUs (Intel Xeon), summing to 2.1 min.", "Together these used 3.2 vCPU-hours."]}}